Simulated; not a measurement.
{"formula": "LiAlTe2", "space_group": "I-42d", "property": "point defect", "of": {"defect": "Mg on Li's site"}, "method": {"name": "r²SCAN+rVV10 supercell at one k-point, searched from several starting structures in PBEsol, corrected for its size, and set against HSE06's band edges", "program": "VASP 6.6.1, with our DFT code for the band edges and the permittivity, and pydefect 0.10.1 for the correction"}, "notes": ["Charges from +1 to −1 were calculated, in a supercell of 48 atoms whose images lie 11.6 Å apart. There, at one mean-value k-point, away from Γ, VASP relaxed twelve defect structures with PBEsol, and then, with r²SCAN+rVV10, the best at each charge that the defect held. A relaxation stops, often at its first step in the second functional, once it is predicted to gain under 4 meV more in the first or 8 meV in the second, and that gain is counted. One that runs out of steps may have up to 50 meV left. The size correction (after Kumagai and Oba) uses a static permittivity of 7.4 to 8.0 by axis.", "This Mg has its usual valence at a charge of +1, so at −1 the last electrons may be trapped on the host's atoms beside it, or lie in its own 3s shell. Only the nearest neighbours are listed, so longer bonds may be left out. HSE06 often makes so wide a gap too narrow, by a few tenths of an eV or, in the widest, by over 2 eV, so levels may lie further from one edge or both than is given, and one just inside the true gap may be missed. The edges' error also passes into the formation energies of charged states, and of those with a shallow or localised carrier.", "The remaining notes are on the crystal's structure and ground state.", "The gap in r²SCAN+rVV10 is typically 20 to 30% too narrow, by our tests.", "With spin–orbit coupling a gap in r²SCAN+rVV10 is usually too narrow, so it needn't be nearer the real one than the gap without."], "caution": "Some of these results are doubtful; see the notes after them.", "values": {"host_band_gap_eV": 3.08, "stable_charges": [1, -1], "transition_levels": [{"charges": "+1/-1", "above_valence_band_eV": 2.67, "below_conduction_band_eV": 0.42}], "formation_energy_with_fermi_level_at_valence_band_top_eV": {"+1": -1.27, "-1": 4.06}, "formation_energy_with_fermi_level_in_mid_gap_eV": 0.27, "growth_for_these_energies": {"favours_the_defect": "most", "chemical_potentials_from_elements_at_0_K_eV": {"Mg": -1.14, "Li": -1.47}, "in_equilibrium_with": ["elemental Al", "solid MgTe from the Materials Project", "solid MgAl₂Te₄ (structure by analogy)"]}}, "structure": {"cell": {"a": 6.35, "c": 11.766}, "sites": [["Li", "4a", 0, 0, 0], ["Al", "4b", 0, 0, 0.5], ["Te", "8d", 0.2669, 0.25, 0.125]], "relaxed_in": "r²SCAN+rVV10", "starting_structure": "a measured one from the Crystallography Open Database"}, "ground_state": {"method": "r²SCAN+rVV10", "program": "our DFT code", "energy_above_hull_meV_per_atom": 0, "magnetic_order": "none"}, "notes_on_the_results": {"notes": ["Aligned by the mean electrostatic potential, HSE06's valence-band top lies 0.28 eV below r²SCAN+rVV10's, and its conduction-band bottom 0.15 eV above r²SCAN+rVV10's, whose gap is 2.66 eV with the supercell's settings. These values leave out spin–orbit coupling, which narrows the ground state's gap by 0.22 eV. Unless it is said below, a deep level stays put while those edges move, so its depth changes by that edge's shift.", "The level (+1/−1) takes more than one electron at once (negative U), and there the charge 0 lies 0.15 eV higher with its electron self-trapped (and its self-interaction taken out).", "At a charge of +1, it has 4 Te at 2.81 Å, where Li had 4 Te at 2.75 Å. At a charge of −1, it has 4 Te at 2.78 to 2.91 Å and 1 Al at 2.87 Å, where Li had 4 Te at 2.75 Å, and lies 0.3 Å off the site, and one Al atom has moved 1.8 Å towards the defect's site.", "The following capture's numbers are only for information, and aren't settled, since one of its two states is never stable. At a charge of 0 the defect can capture a hole from the valence-band top, which frees 2.81 eV. The atoms then move, by 4.4 amu^½ Å in mass-weighted distance, and give 0.34 eV to phonons, so the emission peaks at 2.47 eV. Of that relaxation, 0.07 eV is the correction for the cell's size, mostly for the ions' polarisation beyond it. The motion and its forces are only those within the cell. By the forces that set off that motion, the phonons' mean energy is 22 meV, and so the Huang–Rhys factor is 16. That makes the band 0.20 eV wide at half its height in the cold, and 0.32 eV at 300 K. The two states' parabolas cross 4.4 eV up, which is the classical barrier to capture without light. Any error in HSE06's gap passes into these energies. This capture is at the level (+1/0), 2.81 eV above the valence-band top and 0.27 eV below the conduction-band bottom. That isn't among the levels above, since the state at a charge of 0 misses being stable by 0.15 eV where it comes nearest. In that state the electron traps itself. 31% of its orbital is on one Al, with 42% in all on four Te nearby. The Al's 4 bonds to Te, of 2.61 to 2.66 Å, lengthen by between 0.09 and 0.12 Å.", "At a charge of −1 at least one starting structure didn't settle, or rearranged the whole cell, and is left out.", "With the Fermi level at the valence-band top, the formation energy is 1.54 eV at a charge of 0. By these runs that charge is never stable.", "With the Fermi level less than 1.27 eV above the valence-band top its energy is below zero, so it would form until it had pushed the Fermi level back."], "on_the_method": {"known_error": "Twenty donors' levels were 0.15 eV from measured ones on average, but the seven deeper than 0.1 eV were 0.4 off and the worst 1.4; formation energies were 0.5 eV off for Schottky and Frenkel pairs, nearly all in halides, and a like calculation of neutral oxygen vacancies was 0.8 eV off."}}, "run_times": {"this_property": ["Our DFT code, r²SCAN single point, 2 runs (8 atoms): 8 s (36 k-points) and 10 s (200 k-points) on 4 vCPUs (AMD EPYC).", "Our DFT code, r²SCAN single point with band energies, 2 runs (8 atoms, 36 k-points): 7 s (bands at 10 k-points) and 14 s (bands at 49 k-points) on 4 vCPUs (AMD EPYC).", "Our DFT code, HSE06 single point with band energies (8 atoms, 75 k-points, bands at 4 k-points): 49 s on 16 vCPUs (AMD EPYC).", "Our DFT code, r²SCAN single point with band energies (8 atoms, 75 k-points, bands at 4 k-points): 7 s on 4 vCPUs (AMD EPYC).", "Our DFT code, r²SCAN DFPT Γ-point phonons, permittivity and Born charges with their ground state (8 atoms, 75 k-points, further k-points of its own for the field's response): 36 s on 16 vCPUs (AMD EPYC).", "pydefect, finite-size charge corrections, 16 runs: 2 to 3 s each on 4 vCPUs, summing to 45 s.", "Its runs, timed or not, include those on the perfect crystal, and any on an element, but not those behind its hull of competing phases."]}}